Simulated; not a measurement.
{"formula": "C16H16BeN2O3", "space_group": "P-1", "property": "band gap", "method": {"name": "HSE06, without phonons or spin–orbit coupling, but for the values that name the coupling", "program": "dft", "known_error": ""}, "notes": ["Coordinates of k are in the reciprocal axes of the conventional cell."], "structure": {"cell": {"a": 8.492, "b": 8.662, "c": 10.013, "alpha": 107.33, "beta": 92.21, "gamma": 96.75}, "sites": [["N", "2i", 0.0182, 0.2656, 0.4876], ["N", "2i", 0.2104, 0.0127, 0.4808], ["H", "2i", -0.0013, 0.6422, 0.2967], ["H", "2i", 0.011, 0.9326, 0.3419], ["H", "2i", 0.0719, 0.6764, 0.0683], ["H", "2i", 0.1643, 0.6601, 0.6095], ["H", "2i", 0.1854, 0.6564, 0.8389], ["H", "2i", 0.1777, 0.6593, 0.3983], ["H", "2i", 0.1866, 0.8665, 0.2728], ["H", "2i", 0.2018, 0.25, 0.8971], ["H", "2i", 0.3169, 0.8503, 0.5593], ["H", "2i", 0.3289, 0.5873, 0.0167], ["H", "2i", 0.3619, 0.2051, 0.0887], ["H", "2i", 0.3508, 0.8842, 0.0375], ["H", "2i", 0.3919, 0.525, 0.6106], ["H", "2i", 0.4763, 0.9163, 0.7656], ["H", "2i", 0.4811, 0.4934, 0.1837], ["H", "2i", 0.4753, 0.3281, 0.3742], ["Be", "2i", 0.2072, 0.2105, 0.4814], ["C", "2i", -0.0031, 0.3012, 0.0156], ["C", "2i", 0.0235, 0.2863, 0.2529], ["C", "2i", 0.0468, 0.7, 0.6174], ["C", "2i", 0.0658, 0.6867, 0.8573], ["C", "2i", 0.0731, 0.7196, 0.3896], ["C", "2i", 0.1186, 0.8846, 0.3656], ["C", "2i", 0.1513, 0.2609, 0.9969], ["C", "2i", 0.1813, 0.2483, 0.2349], ["C", "2i", 0.2423, 0.2353, 0.1039], ["C", "2i", 0.3043, 0.9768, 0.5685], ["C", "2i", 0.3994, 0.0978, 0.6816], ["C", "2i", 0.4054, 0.6767, 0.1004], ["C", "2i", 0.4071, 0.2673, 0.6968], ["C", "2i", 0.4176, 0.8429, 0.1117], ["C", "2i", 0.4864, 0.0461, 0.779], ["C", "2i", 0.4904, 0.6223, 0.194], ["O", "2i", 0.2684, 0.2282, 0.3375], ["O", "2i", 0.3213, 0.3212, 0.6129], ["O", "2i", 0.4099, 0.6406, 0.6173]], "relaxed_in": "r²SCAN+rVV10", "starting_structure": "a measured one from the Crystallography Open Database"}, "values": {"band_gap_eV": 3.2, "gap_type": "indirect, but nearly direct", "valence_top_at": "zone-boundary point k = (0, 0.5, −0.5)", "conduction_bottom_at": "zone-boundary point k = (0, 0.5, 0)", "least_direct_gap_eV": 3.22, "least_direct_gap_at": "zone-boundary point k = (0, 0.5, 0)", "band_gap_with_spin_orbit_eV": 3.2}, "ground_state": {"method": "r²SCAN+rVV10", "program": "dft", "energy_above_hull_meV_per_atom": 178, "band_gap_eV": 2.46, "magnetic_order": "none"}, "notes_on_the_results": {"notes": ["Spin–orbit coupling doesn't change the gap in r²SCAN on this structure, and so is taken not to change HSE06's."]}, "run_times": {"this_property": ["HSE06 single point with band energies (76 atoms, 18 k-points, bands at 7 k-points): 60 s on 32 vCPUs (Intel Xeon).", "r²SCAN single point, 2 runs (76 atoms): 13 s (18 k-points) and 40 s (72 k-points) on 16 vCPUs (Intel Xeon).", "r²SCAN single point with band energies, 2 runs (76 atoms, 18 k-points): 27 s (bands at 53 k-points) and 48 s (bands at 69 k-points) on 16 vCPUs (Intel Xeon).", "r²SCAN+SOC single point with band energies (76 atoms, 18 k-points, with a search for the band edges over many further k-points): 49 s on 16 vCPUs (Intel Xeon).", "Together these used 79 vCPU-minutes.", "Of these, the runs added for a study of the band edges with spin–orbit coupling (methods run: r²SCAN, r²SCAN+SOC) used 47 vCPU-minutes.", "A calculation may also rest on runs that weren't added for it."]}}